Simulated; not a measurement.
{"formula": "Mg4SnSe6", "space_group": "Cc", "property": "point defect", "of": {"defect": "Sn vacancy"}, "method": {"name": "HSE06 supercell at one k-point, with the atoms held where r²SCAN+rVV10 left them after a search in PBEsol, and corrected for its size", "program": "VASP 6.6.1, with our DFT code for the band gap and the permittivities, and pydefect 0.10.1 for the correction"}, "notes": ["Charges from +2 to −4 were calculated, in a supercell of 66 atoms whose images lie 12.8 Å apart. There, at one mean-value k-point, away from Γ, VASP relaxed 54 defect structures with PBEsol, and then, with r²SCAN+rVV10, the best at each charge that the defect held. A relaxation stops, often at its first step in the second functional, once it is predicted to gain under 4 meV more in the first or 8 meV in the second, and that gain is counted. One that runs out of steps may have up to 50 meV left. The size correction (after Kumagai and Oba) uses a static permittivity of 9.3 to 11.1 by axis.", "At a charge of −2 or above, the vacancy's holes can bond the anions around it in many ways. So further starting structures brought those anions together, or moved one towards the empty site. The most promising new structures, if any, were also relaxed in r²SCAN+rVV10, and count where it finds them clearly lower. A still lower one isn't ruled out.", "The remaining notes are on the crystal's structure and ground state.", "The gap in r²SCAN+rVV10 is typically 20 to 30% too narrow, by our tests."], "caution": "Some of these results are doubtful; see the notes after them.", "structure": {"cell": {"a": 12.886, "b": 7.339, "c": 13.01, "beta": 108.16}, "sites": [["Mg", "4a", 0, 0.1007, 0], ["Mg", "4a", 0.1253, 0.1031, 0.7897], ["Mg", "4a", 0.152, 0.3814, 0.4848], ["Mg", "4a", 0.3499, 0.1494, 0.1223], ["Sn", "4a", 0.4153, 0.2772, 0.7435], ["Se", "4a", 0.0331, 0.2228, 0.5891], ["Se", "4a", 0.1172, 0.2661, 0.2883], ["Se", "4a", 0.1707, 0.266, 0.9825], ["Se", "4a", 0.3288, 0.0164, 0.8035], ["Se", "4a", 0.345, 0.2156, 0.5418], ["Se", "4a", 0.3928, 0.4018, 0.2919]], "relaxed_in": "r²SCAN+rVV10", "starting_structure": "a calculated one from the Alexandria database"}, "values": {"host_band_gap_eV": 2.68, "stable_charges": [2, 0, -2], "further_charges_may_be_stable": true, "transition_levels": [{"charges": "+2/0", "above_valence_band_eV": 0.84, "below_conduction_band_eV": 1.84}, {"charges": "0/-2", "above_valence_band_eV": 1.94, "below_conduction_band_eV": 0.75}]}, "ground_state": {"method": "r²SCAN+rVV10", "program": "our DFT code", "energy_above_hull_meV_per_atom": 100, "magnetic_order": "none"}, "notes_on_the_results": {"notes": ["VASP then ran HSE06 on seven of the defect's structures and on the perfect cell, with the atoms held. Those are the states that were stable in r²SCAN or might become so, and the hybrid hasn't tested any other charge. The valence-band top is the perfect cell's highest level, moved by r²SCAN's step from its k-point to the true top, and the gap of 2.7 eV is HSE06's by our DFT code. These values leave out spin–orbit coupling, which narrows the ground state's gap by 0.07 eV.", "As the Fermi level rises through the gap, the defect's charge goes from +2 to 0, then −2. (+2/0) lies 0.84 eV above the valence-band top and 1.84 eV below the conduction-band bottom. It takes more than one electron at once (negative U), and there the charge +1 lies 0.14 eV higher. (0/−2) lies 1.94 eV above the valence-band top and 0.75 eV below the conduction-band bottom. It takes more than one electron at once (negative U), and there the charge −1 lies 0.14 eV higher.", "Counting from the valence-band top, the study from r²SCAN+rVV10's energies, in the same gap, has (+2/0) at 0.79 eV; (0/−2) at 1.86 eV.", "At a charge of −2, one Mg atom nearby moves 1.2 Å towards the site, and then has 4 Se at 2.56 to 2.70 Å, while 2 other Mg atoms move 0.6 to 0.7 Å, and two Se have formed a bond of 2.40 Å. At a charge of 0, one Se atom nearby moves 1.0 Å towards the site, and then has 1 Se at 2.41 Å and 2 Mg at 2.56 to 2.59 Å, while 3 other Se atoms move 0.7 to 0.8 Å, and 4 atoms have between them formed 2 Se–Se bonds of 2.41 Å. At a charge of +2, one Se atom nearby moves 2.5 Å, into the empty site, and then has 3 Se at 2.37 to 2.88 Å.", "At a charge of +2 it has in effect become Se on Sn's site beside a vacancy of Se. No barrier to that change was calculated, so a plain vacancy may persist, with other levels. Only the nearest neighbours are listed, so longer bonds may be left out.", "The study in r²SCAN has these doubts, which the hybrid hasn't tested. With the Fermi level at the conduction-band bottom, Mg on Sn's site and a distant vacancy of Mg together cost 1.5 eV less, so there this vacancy may turn into such a pair.", "HSE06 often makes so wide a gap too narrow, by a few tenths of an eV or, in the widest, by over 2 eV, so levels may lie further from one edge or both than is given, and one just inside the true gap may be missed."], "on_the_method": {"known_error": "This sort of defect wasn't checked systematically, but donors' levels deeper than 0.1 eV were 0.3 eV from measured ones on average, and anion vacancies' 0.5 eV."}}, "run_times": {"this_property": ["Our DFT code, r²SCAN single point (22 atoms, 18 k-points): 14 s on 4 vCPUs (AMD EPYC).", "Our DFT code, r²SCAN single point (22 atoms, 64 k-points): 22 s on 16 vCPUs (Intel Xeon).", "Our DFT code, r²SCAN single point with band energies, 4 runs (22 atoms): from 17 s (32 k-points, bands at 4 k-points) to 44 s (18 k-points, bands at 61 k-points) on 16 vCPUs (Intel Xeon), summing to 1.9 min.", "Our DFT code, HSE06 single point with band energies (22 atoms, 18 k-points, bands at 1 k-point): 2.5 min on 32 vCPUs (Intel Xeon).", "Our DFT code, r²SCAN DFPT Γ-point phonons, permittivity and Born charges with their ground state (22 atoms, 30 k-points, further k-points of its own for the field's response): 5.4 min on 16 vCPUs (Intel Xeon).", "pydefect, finite-size charge corrections, 53 runs: 2 to 4 s each on 4 vCPUs, summing to 2.2 min.", "Its runs, timed or not, include those on the perfect crystal, and the semilocal search for the defect's structures."]}}